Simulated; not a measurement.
{"formula": "Ti3V2O9", "space_group": "C2/c", "property": "orbital make-up of the electronic states", "method": {"name": "r²SCAN+U (U = 1.4 eV on Ti and 1 eV on V), with Löwdin's projections of the states", "program": "our DFT code", "known_error": "In our tests on eleven compounds of Cr to Ni, VASP's U, which acts on other orbitals than our DFT code's, gave the d states 1 to 9 points more of the valence edge, in one made the lowest empty state another band's, and moved the d states' centre up by up to 0.4 eV and the anion's p down by up to 0.6 in the five where those were compared, while another choice of orbitals often changes a share by 10 to 60% of itself."}, "notes": ["Our DFT code projects the states on free atoms' orbitals, made orthogonal by Löwdin's method, and our own script averages over energy, so counts and shares are approximate.", "A shell's centre is the mean energy of the middle 80% of its filled states, over all its element's atoms, and its marks are the means around their 10% and 90% points. Its count includes its share of the bonds, so a formally empty shell has one too.", "What a shell has below the lowest energy that is counted, as in the 2s bands of N, O and F, is left out, so its count can be short.", "Energies are from the valence-band top, and states are counted down to −12 eV. A shell may have gaps between its marks, so its centre is a mean and needn't be a level. Weight in a distant band can pull a mark far out, and the centre too.", "The U lowers the filled states of the shell that it acts on and raises the empty ones, so these figures depend on its size.", "The shares of the highest filled and the lowest empty state are means over any states that are degenerate with them. Those within 0.3 eV can differ, since a flatter band nearby can outweigh that state.", "The rest of the states lies in shells that aren't named, such as most elements' outer s, or in no orbital, as between the atoms. Most metals' empty p shells aren't projected on, so their neighbours' counts and shares take in part of that weight.", "The remaining notes are on the crystal's structure and ground state.", "In our tests on oxides, the gap in r²SCAN with a U missed measured ones by 0.5 eV on average, and was about as often too wide as too narrow.", "r²SCAN+U can choose the wrong magnetic order, or give one to a crystal that really has none."], "caution": "The crystal's structure or ground state is in some doubt; see the notes after the results.", "structure": {"cell": {"a": 16.96, "b": 5.032, "c": 7.075, "beta": 105.66}, "sites": [["Ti", "4a", 0, 0, 0], ["Ti", "8f", 0.2156, 0.0027, 0.076], ["V", "8f", 0.0749, 0.5004, 0.3953], ["O", "4e", 0, 0.8206, 0.25], ["O", "8f", 0.0442, 0.3402, 0.1261], ["O", "8f", 0.1082, 0.1436, 0.521], ["O", "8f", 0.1767, 0.33, 0.9332], ["O", "8f", 0.2263, 0.1734, 0.3209]], "relaxed_in": "r²SCAN+U (U = 1.4 eV on Ti and 1 eV on V)", "starting_structure": "a calculated one from the Open Quantum Materials Database"}, "values": {"filled_shells": {"Ti 3d": {"electrons_per_atom": 1.9, "centre_eV": -4.85, "lower_mark_eV": -6.2, "upper_mark_eV": -2.4}, "V 3d": {"electrons_per_atom": 3.1, "centre_eV": -2.41, "lower_mark_eV": -6.0, "upper_mark_eV": -0.1}, "O 2p": {"electrons_per_atom": 4.9, "centre_eV": -4.18, "lower_mark_eV": -6.1, "upper_mark_eV": -2.3}}, "shares_within_0.3_eV_of_the_valence_band_top_percent": {"V 3d": 71, "O 2p": 21, "Ti 3d": 7, "the rest": 2}, "shares_within_0.3_eV_of_the_conduction_band_bottom_percent": {"V 3d": 55, "Ti 3d": 36, "O 2p": 8, "the rest": 2}, "shares_of_the_highest_filled_state_percent": {"V 3d": 69, "O 2p": 24, "Ti 3d": 5, "the rest": 2}, "shares_of_the_lowest_empty_state_percent": {"V 3d": 53, "Ti 3d": 39, "O 2p": 6, "the rest": 1}}, "ground_state": {"method": "r²SCAN+U", "program": "our DFT code", "energy_above_hull_meV_per_atom": 14, "magnetic_order": "antiferromagnetic"}, "notes_on_the_results": {"notes": ["The remaining notes are on the crystal's structure and ground state.", "The electrons with a U may settle in several states, and this is the lowest that a search found in this cell."]}, "run_times": {"this_property": ["Our DFT code, r²SCAN+U single point with density of states (28 atoms, 100 k-points, 1,152-point k-mesh for the density of states, spin-polarised): 5.7 min on 16 vCPUs (AMD EPYC)."]}}